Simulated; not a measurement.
{"property": "adsorption energy", "adsorbate": "Cl", "adsorbate_name": "chlorine atom", "adsorbate_formula": "Cl", "surface": "bare Ru(0001)", "series": ["Adsorption of single atoms on bare Ru(0001), changing the element", "Adsorption of Cl on the close-packed faces of bare metals, changing the metal", "Adsorption of Cl on the metals, nitrides and oxides that meet in selective deposition, changing the surface", "Adsorption of Cl on Ru(0001), changing how the surface is ended"], "definition": "The energy of the slab with one adsorbate, less those of the relaxed clean slab and the free adsorbate, so that a negative one means binding. It has no zero-point, thermal or spin–orbit term.", "method": "Plane-wave PAW DFT, with a dipole correction and Gaussian smearing of 0.2 eV, extrapolated to none. r²SCAN+rVV10 relaxed the slabs at a cutoff of 570 eV with a shifted 2×2 mesh, and their energies are single points with a shifted 3×3 mesh. rev-vdW-DF2, vdW-DF2 and RPBE each relaxed the lowest structure and its references again, with no search of its own (so a looser form may be lower in it) and with the slab scaled to its own lattice, at 510 eV (570 for vdW-DF2). The free adsorbate is in a box, at Γ with 0.01 eV of smearing. The DFT code's cutoffs are the middle of a smooth edge, and its single points have its search for lower electronic states. The slab's runs have no spin, and that with the adsorbate was tested for a magnetic state.", "slab": "The slab was cut from the bulk crystal, with 4 atomic layers. The lowest 2 are held at the bulk's places. Its cell has 64 Ru, and one adsorbate on one side, which is 0.99 per nm².", "search": "The learned potential PET-MAD with D3 and another learned potential proposed poses from 128 starts and 16 further moves. DFT took a few steps in 4 trials, and went on to relax 3. The search didn't look for reactions with the surface or for sites beneath it, which may lie lower. Starts were put in contact, so a barrier may lie between the gas and a structure here.", "known_errors": "Against 21 measured energies of atoms, CH₃, CO and NO on late transition metals, most at a higher coverage than ours, r²SCAN+rVV10 failed our check. It missed them by 0.55 eV on average (23% of their mean), always binding too strongly, and changes between like cases by 0.14 eV (38%). The other methods' errors in the energies were 20% in rev-vdW-DF2, 8% in vdW-DF2 and 8% in RPBE. For CO and NO alone r²SCAN+rVV10's error was 51%, and it put CO on another site on 4 of 5 metals where it is measured on top. None of those adsorbates had Cl. Against the RPA on its own structures, on Cu, Ru, Mo and TiN, r²SCAN+rVV10 bound molecules more strongly by 0.42 eV on average (44%, in 38 cases), and atoms and radicals by 0.45 eV (12%, in 17). rev-vdW-DF2 did so by 21% and 13%. In 70 random cases, two searches that were at least as thorough as this one differed by over 0.05 eV in five (by up to 1.2 eV, or about 50%), and in a sixth only one of them found a minimum with the molecule whole. So a lower structure is missed in a few per cent or more. In 25 cases, 1.3 to 2 times the area moved the energy by 0.02 eV on average (1%), and 0.19 at most. On ten metallic faces two more held layers moved CO's and O's energies by 0.06 eV on average (2%), and by 0.13 at most.", "adsorption_energy_eV": {"r²SCAN+rVV10": -4.17, "rev-vdW-DF2": -4.03, "vdW-DF2": -3.39, "RPBE": -3.45}, "the_same_from_half_of_Cl2_eV": {"r²SCAN+rVV10": -2.86, "rev-vdW-DF2": -2.61, "vdW-DF2": -2.26, "RPBE": -2.16}, "in_r²SCAN+rVV10": {"geometry": {"about": "A bond here is a distance within 0.4 Å of the sum of two covalent radii, or 0.3 Å with H.", "binding": "It is bonded to 3 Ru of the surface, in a hollow with no atom of the next layer beneath it.", "bonds_to_the_surface": {"adsorbate Cl to surface Ru": {"ang": [2.46, 2.48, 2.48], "bond_index_ICOBI": [0.28, 0.27, 0.27]}}, "height_of_its_lowest_Cl_over_the_outermost_Ru_ang": 1.93, "largest_move_in_the_slab_but_for_H_ang": {"Ru": 0.04}, "shortest_distance_to_its_periodic_images_ang": 10.79}, "parts_of_the_energy_eV": {"straining_the_slab": 0.04, "joining_the_two_in_those_shapes": -4.21}, "rVV10's_term_within_the_whole_eV": -0.2, "bader_charges_e": {"net_on_the_adsorbate's_atoms": -0.48, "at_its_closest_bonds_before_and_after": {"surface Ru": [-0.06, 0.08]}}, "work_function_clean_and_covered_eV": [5.15, 5.08], "d_band_centre_of_the_clean_site_from_the_fermi_level_eV": {"Ru": -1.59}, "moments_muB": {"free_adsorbate": 1.0, "clean_slab": 0.0, "slab_with_the_adsorbate": 0.0, "of_which_on_the_adsorbate_by_hirshfeld": 0.0}, "vibrations": {"about": "Harmonic and unscaled. The slab is fixed but for atoms bonded to the adsorbate (unless 6.5 or more times as heavy as their partner), so some modes are partly the slab's. The zero-point change is with all of it fixed. The adsorbed list has only modes with over 12% of their kinetic energy on the adsorbate. Modes against the surface are rough, and those under 100 cm⁻¹ aren't listed.", "adsorbed_per_cm": [272], "change_of_zero_point_energy_on_adsorption_eV": 0.03}, "other_relaxed_structures": [{"binding": "It is bonded to 3 Ru of the surface, in a hollow with an atom of the next layer beneath it.", "closest_bonds": ["adsorbate Cl to surface Ru, 2.46 Å", "adsorbate Cl to surface Ru, 2.47 Å"], "energy_from_the_same_zero_eV": -4.11}], "structure": {"about": "In Å, from the slab's nearest atom, with z along the outward normal.", "cell_ang": [[10.788, 0.0, 0.0], [-5.394, 9.343, 0.0], [0.0, 0.0, 23.0]], "adsorbate": ["Cl 1.34 -0.77 1.92"], "nearest_atoms_of_the_slab": ["Ru 0.00 0.00 0.00", "Ru 1.35 -2.33 0.00", "Ru 2.70 0.00 0.00", "Ru -1.38 -2.36 -0.02", "Ru 1.35 2.38 -0.02", "Ru 4.08 -2.35 -0.02", "Ru 0.00 -1.56 -2.07", "Ru 1.35 0.78 -2.07", "Ru 2.71 -1.56 -2.07", "Ru -1.36 2.35 -0.02"]}}, "as_the_other_functionals_relaxed_it": {"rev-vdW-DF2": {"lattice_longer_by_percent": 0.5, "bond_from_its_Cl_to_Ru_ang": 2.47}, "vdW-DF2": {"lattice_longer_by_percent": 3.6, "bond_from_its_Cl_to_Ru_ang": 2.59}, "RPBE": {"lattice_longer_by_percent": 1.4, "bond_from_its_Cl_to_Ru_ang": 2.51}}, "orbital_levels_from_the_vacuum_eV": {"about": "An empty level within 1.2 eV of the vacuum is left out.", "r²SCAN+rVV10": {"free_adsorbate": {"highest_filled": -8.41, "lowest_empty": -7.13}}}, "runs_below": "They are those on the slab with its adsorbate, and any that ran out of memory. The references' had like inputs, and are left out with their warnings. The first steps were stopped after six on purpose, which the DFT code can call a failure.", "run_times": ["relaxations with a learned potential, and not DFT, 2 runs (65 atoms): 1 to 3 s each on one shared H100.", "anneals by molecular dynamics, and relaxations with a learned potential, and not DFT (65 atoms): 37 s on one shared H100.", "search for poses with the learned potential PET-MAD-S 1.6.0 and D3 (65 atoms): 178 s on 16 vCPUs (AMD EPYC).", "r²SCAN+rVV10 first steps from several poses in the DFT code (65 atoms): 375 s on 8 vCPUs (AMD EPYC).", "r²SCAN+rVV10 relaxation (65 atoms): 101 s on 8 vCPUs (AMD EPYC).", "r²SCAN+rVV10 forces at displaced structures, for vibrations, in the DFT code (65 atoms): 1,206 s on 8 vCPUs (AMD EPYC).", "r²SCAN+rVV10 single point (65 atoms): 578 s on 16 vCPUs (AMD EPYC).", "r²SCAN+rVV10 single point (65 atoms): 223 s on 8 vCPUs (AMD EPYC).", "rev-vdW-DF2 relaxation (65 atoms): 57 s on 8 vCPUs (AMD EPYC).", "rev-vdW-DF2 single point (65 atoms): 50 s on 8 vCPUs (AMD EPYC).", "vdW-DF2 relaxation (65 atoms): 97 s on 8 vCPUs (AMD EPYC).", "vdW-DF2 single point (65 atoms): 76 s on 8 vCPUs (AMD EPYC).", "RPBE relaxation (65 atoms): 62 s on 8 vCPUs (AMD EPYC).", "RPBE single point (65 atoms): 63 s on 8 vCPUs (AMD EPYC)."]}